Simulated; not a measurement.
{"material": "amorphous Al₀.₈Si₀.₂O₁.₃₇N₀.₁₅ on GaAs", "family": "amorphous insulators on silicon, germanium and other cubic channels", "design": {"channel": "GaAs", "host": "Al", "guest": "Si", "share": 0.2, "nitrogen": 0.1}, "what": "one periodic stack of amorphous Al₀.₈Si₀.₂O₁.₃₇N₀.₁₅ and GaAs(001), with two interfaces", "formula": "Al48Ga48As40N10O93Si12", "method": "A stack is periodic, with two abrupt interfaces on GaAs(001), and has no native oxide, interlayer, hydrogen or fixed charge. Both of the channel's faces end in Ga. The insulator has just enough extra anions to take the electrons of the faces' cut bonds. The insulator was melted and quenched between the faces by the learned potential PET-MAD, with every mass set to 25 u, under restraints that keep the channel whole, its back bonds free of anions, the anions apart and the film unpolarised. Then r²SCAN relaxed it for up to about eight steps at one k-point, with the channel's inner planes held, and lined up the two sides by the potentials at their atoms. The insulator's edges are medians over 6 cells of the glass alone, which PET-MAD quenched and r²SCAN relaxed. They are from PBE0 with 1/ε∞ of exact exchange, in one snapshot of PET-MAD's zero-point and 300 K vibrations. The channel's edges are HSE06's at r²SCAN's lattice, with the valence edge raised as spin–orbit coupling raises r²SCAN's. The code is our DFT code, but for the channel's lattice and spin–orbit shift and the glass's ε∞, which are VASP's.", "check_against_measurements": {"summary": "This method failed its check, against internal photoemission from one group on 12 channels and photoemission from seven groups on silicon. Between channels, a change in the insulator's conduction edge over the channel's valence edge was 0.68 eV off (root mean square), where 0.5 was allowed and predicting no change gives 0.70. A change of insulator was 0.69 eV off for electrons, against 0.64, and 0.87 for holes, against 0.92. Without silica, both were about twice as far off as predicting no change. Against internal photoemission, the conduction edges of insulators other than silica lay 0.5 eV too low on silicon, on average, and 0.5 eV too high on germanium. Barriers for holes were 0.7 eV too high on average, and Al₂O₃'s and HfO₂'s on silicon 0.9 to 2.3 eV too high. Nine of the alloy channels weren't compared, SiGe among them. The channel's gap, which the barrier for electrons subtracts, is unchecked, as are the density, the permittivity and the bonds.", "properties": {}}, "caveats": ["The potential feels no long-range field, and it sets where the ions near the interface end up, and so the interface's dipole. Melting eight pairs again in r²SCAN moved their mean barriers by up to 0.7 eV, and the standard errors leave that out.", "A stack has a gap if r²SCAN gives it over 0.3 eV at its one k-point. The others are averaged in, and the mean is unsound if they are the majority.", "By our own rule, a cell is partly crystallised if its cations' strongest Bragg peak is over half a perfect crystal's. Glassy ones have 0.15 to 0.4 of it, and some lie between.", "The hybrid's gaps of these glasses can miss those of real films by about 2 eV either way. Silica's is 9.9 eV against a measured 8.9 (Afanas'ev and Stesmans, 2000)."], "against_photoemission": "This very pair wasn't compared. In the check's Al₂O₃ on GaAs, the insulator's conduction edge over the channel's valence edge is 0.12 eV below one group's measured value, and the barrier for holes is 1.19 eV above what follows from that group's gap of the insulator. Nitrogen moves the valence edge, and this design may miss by another amount.", "this_stack": {"electron_barrier_ev": 2.148, "hole_barrier_ev": 3.64, "r2scan_gap_at_one_k_point_ev": 1.588}, "mean_of_all_stacks": {"electron_barrier_ev": 2.447, "hole_barrier_ev": 3.341, "percent_with_a_gap": 100.0}, "partly_crystallised": false, "strongest_bragg_peak_of_the_cations": 0.176, "mean_atom_of_the_channel_faces": {"bonds_to_insulator_anions": 1.938, "bonds_to_insulator_cations": 0.5, "bonds_along_the_face": 0.0, "share_with_under_four_bonds": 0.188}, "largest_force_left_ev_angstrom": 0.262, "quench_ps": 13.8, "structure_from_learned_potential": {"lattice_angstrom": [[11.336, 0.0, 0.0], [0.0, 11.336, 0.0], [0.0, 0.0, 33.18]], "sites_fractional": [["Ga", 0.9588, 0.984, 0.4333], ["Ga", 0.2594, 0.2511, 0.4168], ["Ga", 0.0194, 0.5275, 0.4365], ["Ga", 0.2059, 0.8003, 0.4436], ["Ga", 0.5307, 0.0355, 0.4288], ["Ga", 0.7591, 0.222, 0.4327], ["Ga", 0.4638, 0.4753, 0.4201], ["Ga", 0.7775, 0.7668, 0.4126], ["As", 0.1208, 0.3853, 0.385], ["As", 0.383, 0.1161, 0.3817], ["As", 0.1158, 0.8892, 0.3858], ["As", 0.3577, 0.6341, 0.3872], ["As", 0.6352, 0.3731, 0.3898], ["As", 0.8779, 0.1221, 0.3837], ["As", 0.6133, 0.8722, 0.3854], ["As", 0.8896, 0.6174, 0.3814], ["Ga", 0.0025, 0.2523, 0.3423], ["Ga", 0.2499, 0.9974, 0.3411], ["Ga", 0.0054, 0.7533, 0.3411], ["Ga", 0.2517, 0.5038, 0.3417], ["Ga", 0.5082, 0.2549, 0.3428], ["Ga", 0.7468, 0.9981, 0.3423], ["Ga", 0.4924, 0.7401, 0.3425], ["Ga", 0.7481, 0.4968, 0.3426], ["As", 0.125, 0.125, 0.299], ["As", 0.375, 0.375, 0.299], ["As", 0.125, 0.625, 0.299], ["As", 0.375, 0.875, 0.299], ["As", 0.625, 0.125, 0.299], ["As", 0.875, 0.375, 0.299], ["As", 0.625, 0.625, 0.299], ["As", 0.875, 0.875, 0.299], ["Ga", 0.0, 0.0, 0.2563], ["Ga", 0.25, 0.25, 0.2563], ["Ga", 0.0, 0.5, 0.2563], ["Ga", 0.25, 0.75, 0.2563], ["Ga", 0.5, 0.0, 0.2563], ["Ga", 0.75, 0.25, 0.2563], ["Ga", 0.5, 0.5, 0.2563], ["Ga", 0.75, 0.75, 0.2563], ["As", 0.125, 0.375, 0.2135], ["As", 0.375, 0.125, 0.2135], ["As", 0.125, 0.875, 0.2135], ["As", 0.375, 0.625, 0.2135], ["As", 0.625, 0.375, 0.2135], ["As", 0.875, 0.125, 0.2135], ["As", 0.625, 0.875, 0.2135], ["As", 0.875, 0.625, 0.2135], ["Ga", 0.0, 0.25, 0.1708], ["Ga", 0.25, 0.0, 0.1708], ["Ga", 0.0, 0.75, 0.1708], ["Ga", 0.25, 0.5, 0.1708], ["Ga", 0.5, 0.25, 0.1708], ["Ga", 0.75, 0.0, 0.1708], ["Ga", 0.5, 0.75, 0.1708], ["Ga", 0.75, 0.5, 0.1708], ["As", 0.125, 0.125, 0.1281], ["As", 0.375, 0.375, 0.1281], ["As", 0.125, 0.625, 0.1281], ["As", 0.375, 0.875, 0.1281], ["As", 0.625, 0.125, 0.1281], ["As", 0.875, 0.375, 0.1281], ["As", 0.625, 0.625, 0.1281], ["As", 0.875, 0.875, 0.1281], ["Ga", 0.9942, 0.004, 0.0856], ["Ga", 0.2466, 0.2549, 0.0866], ["Ga", 0.996, 0.5071, 0.0857], ["Ga", 0.2512, 0.7534, 0.0855], ["Ga", 0.4971, 0.0033, 0.0834], ["Ga", 0.7432, 0.2506, 0.0883], ["Ga", 0.5002, 0.5062, 0.0848], ["Ga", 0.7517, 0.7471, 0.0828], ["As", 0.1362, 0.3955, 0.0466], ["As", 0.3689, 0.1387, 0.0395], ["As", 0.1277, 0.8806, 0.0427], ["As", 0.3766, 0.6362, 0.0413], ["As", 0.6298, 0.3781, 0.0449], ["As", 0.8792, 0.1491, 0.0467], ["As", 0.617, 0.873, 0.0384], ["As", 0.8778, 0.6218, 0.0381], ["Ga", 0.0112, 0.2977, 0.9997], ["Ga", 0.198, 0.0521, 0.0043], ["Ga", 0.041, 0.722, 0.0022], ["Ga", 0.2614, 0.5044, 0.9967], ["Ga", 0.4577, 0.3172, 0.0085], ["Ga", 0.7789, 0.9926, 0.0161], ["Ga", 0.4735, 0.7672, 0.992], ["Ga", 0.7694, 0.4695, 0.9953], ["O", 0.4285, 0.1547, 0.9039], ["Si", 0.3719, 0.5693, 0.5807], ["Al", 0.4211, 0.7428, 0.6962], ["Al", 0.2733, 0.9666, 0.6732], ["Al", 0.69, 0.8885, 0.6245], ["O", 0.0329, 0.4319, 0.764], ["O", 0.5583, 0.8157, 0.6947], ["O", 0.2706, 0.3683, 0.8909], ["O", 0.2983, 0.7969, 0.6729], ["Al", 0.402, 0.1538, 0.696], ["O", 0.8348, 0.5481, 0.6742], ["O", 0.7242, 0.965, 0.6761], ["Si", 0.0358, 0.6569, 0.5838], ["Al", 0.3603, 0.9791, 0.5129], ["O", 0.3728, 0.3442, 0.4424], ["O", 0.0061, 0.9923, 0.8388], ["Si", 0.7977, 0.618, 0.6329], ["O", 0.2479, 0.0868, 0.5326], ["O", 0.6732, 0.0765, 0.5411], ["Al", 0.3656, 0.0188, 0.9304], ["O", 0.649, 0.2859, 0.5964], ["O", 0.4443, 0.084, 0.8203], ["Al", 0.5606, 0.9821, 0.6891], ["O", 0.0549, 0.2442, 0.8903], ["Al", 0.1571, 0.3294, 0.495], ["Al", 0.7674, 0.9918, 0.7504], ["O", 0.8077, 0.0276, 0.8014], ["Al", 0.3922, 0.4543, 0.6623], ["Si", 0.5012, 0.7824, 0.5638], ["O", 0.8897, 0.4897, 0.4637], ["Si", 0.9618, 0.0541, 0.7979], ["Si", 0.8968, 0.7228, 0.7656], ["O", 0.2697, 0.1372, 0.6682], ["O", 0.4732, 0.4423, 0.7612], ["O", 0.4054, 0.9945, 0.7006], ["O", 0.4705, 0.04, 0.4849], ["Al", 0.7808, 0.7273, 0.5563], ["O", 0.476, 0.6791, 0.9415], ["Al", 0.7466, 0.4761, 0.7094], ["Al", 0.8994, 0.4681, 0.789], ["O", 0.098, 0.2067, 0.7185], ["Al", 0.6926, 0.7447, 0.7045], ["O", 0.4698, 0.5059, 0.4784], ["O", 0.2516, 0.9347, 0.4777], ["Al", 0.1096, 0.6635, 0.9223], ["Al", 0.1586, 0.4144, 0.6082], ["O", 0.4328, 0.5839, 0.6885], ["N", 0.0123, 0.979, 0.4873], ["Si", 0.9021, 0.2613, 0.5219], ["O", 0.2827, 0.6945, 0.4773], ["Si", 0.481, 0.0523, 0.8663], ["Al", 0.7342, 0.2602, 0.7443], ["Al", 0.9581, 0.2635, 0.8497], ["O", 0.4266, 0.1955, 0.7472], ["O", 0.606, 0.0055, 0.7461], ["O", 0.3321, 0.3409, 0.6959], ["Al", 0.1891, 0.2657, 0.6793], ["O", 0.6535, 0.599, 0.7238], ["Al", 0.6244, 0.2687, 0.6532], ["O", 0.9296, 0.4194, 0.8399], ["O", 0.2361, 0.8315, 0.7612], ["O", 0.7539, 0.6241, 0.5204], ["O", 0.7954, 0.4059, 0.7562], ["Al", 0.5251, 0.1101, 0.7771], ["O", 0.6549, 0.2056, 0.7896], ["Al", 0.5024, 0.5698, 0.7376], ["N", 0.6575, 0.1102, 0.4505], ["Si", 0.2927, 0.2083, 0.5589], ["O", 0.6568, 0.5392, 0.9665], ["Al", 0.5969, 0.4327, 0.5969], ["O", 0.0616, 0.7057, 0.8697], ["Al", 0.7367, 0.1555, 0.5874], ["Al", 0.2096, 0.6754, 0.8528], ["Al", 0.1696, 0.4914, 0.7809], ["O", 0.2937, 0.9459, 0.6191], ["O", 0.4379, 0.9165, 0.5559], ["O", 0.7392, 0.7453, 0.6527], ["O", 0.0486, 0.7004, 0.5351], ["O", 0.8426, 0.162, 0.8652], ["O", 0.3823, 0.8814, 0.9626], ["O", 0.1354, 0.7331, 0.6077], ["O", 0.0669, 0.708, 0.4633], ["O", 0.1392, 0.9565, 0.6983], ["O", 0.8789, 0.365, 0.9791], ["Al", 0.4264, 0.0099, 0.6006], ["N", 0.4187, 0.9312, 0.8878], ["Al", 0.0948, 0.1554, 0.9379], ["O", 0.5413, 0.152, 0.6741], ["O", 0.3238, 0.7126, 0.8218], ["O", 0.8353, 0.3777, 0.5394], ["N", 0.9899, 0.2028, 0.7994], ["O", 0.3028, 0.3097, 0.5208], ["O", 0.4849, 0.4925, 0.567], ["Al", 0.8166, 0.9987, 0.5445], ["O", 0.8713, 0.1521, 0.5546], ["O", 0.003, 0.0256, 0.9244], ["O", 0.0116, 0.742, 0.7397], ["Al", 0.8225, 0.4977, 0.5087], ["N", 0.8918, 0.625, 0.8017], ["O", 0.0438, 0.2749, 0.5233], ["O", 0.1494, 0.6171, 0.974], ["O", 0.0214, 0.7825, 0.9469], ["N", 0.9893, 0.9814, 0.755], ["O", 0.3044, 0.4959, 0.618], ["O", 0.7807, 0.9866, 0.597], ["O", 0.8721, 0.9084, 0.983], ["N", 0.3935, 0.4184, 0.9698], ["O", 0.5012, 0.7275, 0.5195], ["Si", 0.3057, 0.7155, 0.774], ["O", 0.4068, 0.1514, 0.5805], ["Al", 0.7218, 0.1281, 0.8326], ["O", 0.2934, 0.5773, 0.5385], ["O", 0.5478, 0.2765, 0.5092], ["Al", 0.4029, 0.3266, 0.9102], ["Al", 0.5239, 0.5191, 0.9425], ["Al", 0.1495, 0.0587, 0.4892], ["Al", 0.0049, 0.5638, 0.8532], ["Al", 0.1303, 0.3767, 0.9089], ["O", 0.0775, 0.5193, 0.5827], ["O", 0.6232, 0.0664, 0.8651], ["Al", 0.1017, 0.8687, 0.741], ["O", 0.522, 0.418, 0.9031], ["O", 0.5453, 0.9567, 0.6299], ["O", 0.2473, 0.5961, 0.7557], ["O", 0.52, 0.3915, 0.6433], ["O", 0.849, 0.8503, 0.5309], ["Al", 0.0282, 0.0655, 0.709], ["O", 0.2302, 0.3454, 0.7738], ["O", 0.7852, 0.8038, 0.7459], ["O", 0.8477, 0.8976, 0.9014], ["O", 0.7574, 0.1764, 0.6424], ["Si", 0.8133, 0.0859, 0.6752], ["Al", 0.158, 0.6244, 0.5036], ["O", 0.1366, 0.4805, 0.481], ["O", 0.1739, 0.1979, 0.4628], ["O", 0.2081, 0.2784, 0.5885], ["O", 0.6425, 0.7931, 0.5789], ["O", 0.2597, 0.705, 0.9029], ["Al", 0.3895, 0.7905, 0.9149], ["O", 0.856, 0.2347, 0.4771], ["O", 0.8688, 0.8437, 0.4486], ["Al", 0.9145, 0.021, 0.8788], ["O", 0.6949, 0.5432, 0.6109], ["Al", 0.4038, 0.6273, 0.5001], ["O", 0.148, 0.5432, 0.8294], ["Al", 0.5942, 0.1351, 0.5], ["Al", 0.4332, 0.3565, 0.4925], ["Al", 0.273, 0.7869, 0.6199], ["O", 0.4365, 0.711, 0.7506], ["Al", 0.3691, 0.3394, 0.7505], ["O", 0.0571, 0.5157, 0.9041], ["Al", 0.9668, 0.8172, 0.4935], ["O", 0.0588, 0.1321, 0.9917], ["O", 0.6788, 0.3391, 0.6993], ["Si", 0.9339, 0.8992, 0.9399], ["N", 0.4035, 0.7109, 0.5957], ["O", 0.1198, 0.3772, 0.656], ["Al", 0.0826, 0.2811, 0.7648], ["N", 0.8888, 0.6728, 0.5964], ["N", 0.8069, 0.1319, 0.7235], ["O", 0.1234, 0.3095, 0.9562], ["O", 0.2312, 0.0727, 0.9474], ["O", 0.9474, 0.056, 0.6647]]}, "structure_after_r2scan": {"lattice_angstrom": [[11.336, 0.0, 0.0], [0.0, 11.336, 0.0], [0.0, 0.0, 33.18]], "sites_fractional": [["Ga", 0.9577, 0.008, 0.429], ["Ga", 0.2658, 0.2513, 0.4168], ["Ga", 0.0128, 0.4907, 0.4312], ["Ga", 0.1962, 0.8174, 0.4468], ["Ga", 0.5352, 0.0375, 0.4284], ["Ga", 0.7553, 0.2329, 0.4337], ["Ga", 0.4627, 0.4815, 0.4204], ["Ga", 0.7785, 0.7705, 0.4115], ["As", 0.1253, 0.3753, 0.382], ["As", 0.3867, 0.1166, 0.3816], ["As", 0.1153, 0.896, 0.3858], ["As", 0.357, 0.6373, 0.3868], ["As", 0.6335, 0.3792, 0.3906], ["As", 0.868, 0.1355, 0.3812], ["As", 0.6123, 0.8721, 0.385], ["As", 0.8937, 0.619, 0.3822], ["Ga", 0.0009, 0.25, 0.3401], ["Ga", 0.2514, 0.9992, 0.3412], ["Ga", 0.0078, 0.7562, 0.3414], ["Ga", 0.2538, 0.5065, 0.3413], ["Ga", 0.5096, 0.2573, 0.343], ["Ga", 0.7459, 0.9981, 0.3418], ["Ga", 0.4923, 0.7401, 0.3419], ["Ga", 0.7498, 0.4998, 0.3428], ["As", 0.125, 0.125, 0.299], ["As", 0.375, 0.375, 0.299], ["As", 0.125, 0.625, 0.299], ["As", 0.375, 0.875, 0.299], ["As", 0.625, 0.125, 0.299], ["As", 0.875, 0.375, 0.299], ["As", 0.625, 0.625, 0.299], ["As", 0.875, 0.875, 0.299], ["Ga", 0.0, 0.0, 0.2563], ["Ga", 0.25, 0.25, 0.2563], ["Ga", 0.0, 0.5, 0.2563], ["Ga", 0.25, 0.75, 0.2563], ["Ga", 0.5, 0.0, 0.2563], ["Ga", 0.75, 0.25, 0.2563], ["Ga", 0.5, 0.5, 0.2563], ["Ga", 0.75, 0.75, 0.2563], ["As", 0.125, 0.375, 0.2135], ["As", 0.375, 0.125, 0.2135], ["As", 0.125, 0.875, 0.2135], ["As", 0.375, 0.625, 0.2135], ["As", 0.625, 0.375, 0.2135], ["As", 0.875, 0.125, 0.2135], ["As", 0.625, 0.875, 0.2135], ["As", 0.875, 0.625, 0.2135], ["Ga", 0.0, 0.25, 0.1708], ["Ga", 0.25, 0.0, 0.1708], ["Ga", 0.0, 0.75, 0.1708], ["Ga", 0.25, 0.5, 0.1708], ["Ga", 0.5, 0.25, 0.1708], ["Ga", 0.75, 0.0, 0.1708], ["Ga", 0.5, 0.75, 0.1708], ["Ga", 0.75, 0.5, 0.1708], ["As", 0.125, 0.125, 0.1281], ["As", 0.375, 0.375, 0.1281], ["As", 0.125, 0.625, 0.1281], ["As", 0.375, 0.875, 0.1281], ["As", 0.625, 0.125, 0.1281], ["As", 0.875, 0.375, 0.1281], ["As", 0.625, 0.625, 0.1281], ["As", 0.875, 0.875, 0.1281], ["Ga", 0.9953, 0.002, 0.0856], ["Ga", 0.248, 0.253, 0.0864], ["Ga", 0.9972, 0.5048, 0.0856], ["Ga", 0.2518, 0.7519, 0.0858], ["Ga", 0.4977, 0.0017, 0.0834], ["Ga", 0.7441, 0.25, 0.0884], ["Ga", 0.5008, 0.5045, 0.0852], ["Ga", 0.7517, 0.7465, 0.0826], ["As", 0.1333, 0.3881, 0.046], ["As", 0.3686, 0.1331, 0.039], ["As", 0.1266, 0.8756, 0.043], ["As", 0.3766, 0.6319, 0.0417], ["As", 0.6292, 0.3762, 0.0451], ["As", 0.8781, 0.1449, 0.0468], ["As", 0.6152, 0.87, 0.0377], ["As", 0.8754, 0.6175, 0.0379], ["Ga", 0.0077, 0.2829, 0.0002], ["Ga", 0.1991, 0.0421, 0.0037], ["Ga", 0.0395, 0.7166, 0.0035], ["Ga", 0.2619, 0.4978, 0.9985], ["Ga", 0.457, 0.3114, 0.0092], ["Ga", 0.7781, 0.9885, 0.0156], ["Ga", 0.4721, 0.7607, 0.9919], ["Ga", 0.7689, 0.4632, 0.995], ["O", 0.4332, 0.1433, 0.9047], ["Si", 0.3658, 0.5721, 0.5797], ["Al", 0.4104, 0.7438, 0.6962], ["Al", 0.2672, 0.9685, 0.6715], ["Al", 0.6831, 0.8929, 0.623], ["O", 0.0281, 0.4266, 0.7662], ["O", 0.5469, 0.8166, 0.6944], ["O", 0.2719, 0.347, 0.8911], ["O", 0.2913, 0.7976, 0.6708], ["Al", 0.3979, 0.1553, 0.696], ["O", 0.823, 0.5589, 0.6758], ["O", 0.7164, 0.9691, 0.6746], ["Si", 0.027, 0.6457, 0.5858], ["Al", 0.358, 0.9896, 0.5127], ["O", 0.3733, 0.3498, 0.4424], ["O", 0.9997, 0.9795, 0.837], ["Si", 0.7881, 0.6229, 0.6328], ["O", 0.2455, 0.0973, 0.5328], ["O", 0.6693, 0.0849, 0.5408], ["Al", 0.3668, 0.0091, 0.9301], ["O", 0.6428, 0.2912, 0.5959], ["O", 0.4413, 0.0772, 0.8204], ["Al", 0.5535, 0.9825, 0.688], ["O", 0.0513, 0.2339, 0.891], ["Al", 0.1583, 0.3378, 0.495], ["Al", 0.7597, 0.9892, 0.7479], ["O", 0.8033, 0.0209, 0.7992], ["Al", 0.3856, 0.4553, 0.6626], ["Si", 0.4964, 0.7868, 0.5617], ["O", 0.8862, 0.489, 0.4626], ["Si", 0.9575, 0.046, 0.7967], ["Si", 0.8871, 0.724, 0.7574], ["O", 0.2658, 0.138, 0.6679], ["O", 0.4665, 0.4437, 0.7626], ["O", 0.3987, 0.9956, 0.6994], ["O", 0.469, 0.0461, 0.4839], ["Al", 0.7844, 0.7368, 0.5555], ["O", 0.4728, 0.6712, 0.9417], ["Al", 0.7393, 0.4789, 0.7108], ["Al", 0.893, 0.4708, 0.7889], ["O", 0.0933, 0.2031, 0.7193], ["Al", 0.68, 0.744, 0.7023], ["O", 0.4648, 0.5141, 0.478], ["O", 0.2462, 0.947, 0.479], ["Al", 0.1102, 0.6539, 0.9249], ["Al", 0.156, 0.4138, 0.6123], ["O", 0.4237, 0.5844, 0.6893], ["N", 0.0034, 0.0066, 0.4838], ["Si", 0.9033, 0.2691, 0.5219], ["O", 0.2708, 0.6965, 0.4753], ["Si", 0.4807, 0.0414, 0.8658], ["Al", 0.7287, 0.2593, 0.7439], ["Al", 0.9546, 0.2547, 0.8502], ["O", 0.4233, 0.1932, 0.7477], ["O", 0.5989, 0.0043, 0.7448], ["O", 0.3334, 0.3376, 0.6969], ["Al", 0.1875, 0.2638, 0.6817], ["O", 0.6429, 0.6011, 0.7241], ["Al", 0.618, 0.2724, 0.6531], ["O", 0.9267, 0.4157, 0.8407], ["O", 0.2268, 0.8301, 0.7566], ["O", 0.7604, 0.6353, 0.5189], ["O", 0.7909, 0.4025, 0.7563], ["Al", 0.5207, 0.1061, 0.777], ["O", 0.6516, 0.2002, 0.7895], ["Al", 0.4934, 0.5711, 0.7385], ["N", 0.6614, 0.1126, 0.4506], ["Si", 0.2912, 0.2159, 0.5597], ["O", 0.657, 0.5315, 0.9654], ["Al", 0.5893, 0.4362, 0.5967], ["O", 0.0527, 0.6866, 0.8725], ["Al", 0.7313, 0.1641, 0.587], ["Al", 0.2011, 0.6721, 0.8535], ["Al", 0.1649, 0.4859, 0.7819], ["O", 0.2879, 0.9482, 0.6175], ["O", 0.434, 0.9226, 0.5549], ["O", 0.7246, 0.7499, 0.6508], ["O", 0.0319, 0.6552, 0.5366], ["O", 0.8406, 0.1499, 0.8645], ["O", 0.3825, 0.8744, 0.9626], ["O", 0.1312, 0.7306, 0.6044], ["O", 0.0608, 0.7489, 0.4711], ["O", 0.1309, 0.9574, 0.6948], ["O", 0.8798, 0.3596, 0.9789], ["Al", 0.421, 0.0127, 0.6], ["N", 0.4183, 0.9211, 0.8875], ["Al", 0.0932, 0.1405, 0.9381], ["O", 0.5361, 0.1538, 0.6736], ["O", 0.3053, 0.7214, 0.821], ["O", 0.8435, 0.3889, 0.5397], ["N", 0.9872, 0.1946, 0.8001], ["O", 0.3017, 0.3187, 0.522], ["O", 0.4786, 0.4942, 0.5664], ["Al", 0.8107, 0.0092, 0.5446], ["O", 0.8676, 0.1613, 0.5547], ["O", 0.002, 0.013, 0.9233], ["O", 0.0017, 0.7419, 0.7312], ["Al", 0.8407, 0.5131, 0.5103], ["N", 0.8713, 0.6263, 0.792], ["O", 0.0462, 0.2788, 0.5232], ["O", 0.1505, 0.6126, 0.9763], ["O", 0.0194, 0.7731, 0.9479], ["N", 0.9849, 0.9777, 0.7531], ["O", 0.2999, 0.5002, 0.6181], ["O", 0.7749, 0.9925, 0.5965], ["O", 0.8697, 0.902, 0.9829], ["N", 0.3929, 0.4125, 0.9704], ["O", 0.4917, 0.7347, 0.517], ["Si", 0.2933, 0.7168, 0.7731], ["O", 0.4053, 0.1559, 0.5805], ["Al", 0.7202, 0.1186, 0.8313], ["O", 0.2873, 0.5782, 0.5377], ["O", 0.5461, 0.2826, 0.5079], ["Al", 0.4053, 0.3152, 0.911], ["Al", 0.5215, 0.5122, 0.9429], ["Al", 0.1452, 0.0736, 0.4895], ["Al", 0.0142, 0.5376, 0.86], ["Al", 0.1351, 0.3583, 0.9112], ["O", 0.0556, 0.5086, 0.5937], ["O", 0.623, 0.0531, 0.8636], ["Al", 0.0928, 0.8656, 0.7361], ["O", 0.519, 0.412, 0.9032], ["O", 0.5382, 0.9578, 0.6292], ["O", 0.236, 0.5948, 0.7566], ["O", 0.5133, 0.394, 0.6431], ["O", 0.8508, 0.8634, 0.53], ["Al", 0.021, 0.0652, 0.7076], ["O", 0.2262, 0.3409, 0.7738], ["O", 0.7772, 0.8116, 0.74], ["O", 0.8453, 0.8858, 0.9014], ["O", 0.7512, 0.1817, 0.6418], ["Si", 0.8063, 0.0891, 0.6739], ["Al", 0.1415, 0.6308, 0.5006], ["O", 0.1306, 0.4844, 0.477], ["O", 0.1762, 0.2089, 0.4624], ["O", 0.207, 0.2817, 0.5905], ["O", 0.6385, 0.7994, 0.5761], ["O", 0.2555, 0.7, 0.9031], ["Al", 0.3877, 0.7827, 0.915], ["O", 0.8576, 0.2432, 0.4771], ["O", 0.8621, 0.868, 0.4434], ["Al", 0.9118, 0.0079, 0.878], ["O", 0.6882, 0.5443, 0.6113], ["Al", 0.3922, 0.6332, 0.4992], ["O", 0.1492, 0.5329, 0.8315], ["Al", 0.592, 0.1412, 0.4991], ["Al", 0.4318, 0.3652, 0.493], ["Al", 0.2667, 0.7881, 0.6178], ["O", 0.4255, 0.7112, 0.7509], ["Al", 0.3669, 0.337, 0.7517], ["O", 0.0664, 0.4985, 0.9089], ["Al", 0.9514, 0.8525, 0.4877], ["O", 0.0566, 0.1152, 0.9915], ["O", 0.673, 0.3416, 0.6993], ["Si", 0.9314, 0.8888, 0.9399], ["N", 0.3992, 0.7146, 0.5936], ["O", 0.1237, 0.3804, 0.6607], ["Al", 0.0777, 0.2761, 0.7657], ["N", 0.8815, 0.6794, 0.5976], ["N", 0.8006, 0.1315, 0.7226], ["O", 0.1246, 0.2917, 0.9578], ["O", 0.2316, 0.0612, 0.9468], ["O", 0.9403, 0.0604, 0.6633]]}, "definitions": "The barrier for holes is the channel's valence edge less the insulator's, and that for electrons is the insulator's conduction edge less the channel's. By our own rule, the glass's valence edge passes over one filled level for every 20 anions, which in oxides usually puts it 0.2 to 0.7 eV under the highest, and with nitrogen can put it further. Its conduction edge passes over up to as many empty levels that are spread over fewer than ten atoms.", "run_times": ["r²SCAN and HSE06 on the channel's crystal in our DFT code (8 atoms): 46 s on 16 vCPUs (Intel Xeon).", "melt, quench and vibrations of the glass with PET-MAD, 6 runs (126 atoms): 1,116 to 2,886 s each on 4 vCPUs (AMD EPYC, Intel Xeon).", "r²SCAN relaxation of the glass in our DFT code, 6 runs (126 atoms): 120 to 196 s each on 16 vCPUs (AMD EPYC, Intel Xeon).", "levels of the glass in our DFT code, once with HSE06 and twice with dielectric-dependent PBE0, 6 runs (126 atoms): 139 to 372 s each on 16 vCPUs (AMD EPYC).", "melt and quench of the insulator on the channel with PET-MAD, 10 runs (251 atoms): 688 to 3,510 s each on 16 vCPUs (AMD EPYC, Intel Xeon).", "r²SCAN relaxation of the stack in our DFT code, 10 runs (251 atoms): 150 to 389 s each on 16 vCPUs (AMD EPYC, Intel Xeon)."]}